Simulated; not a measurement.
{"property": "XPS core-level shifts at a defect", "host": "germanium", "formula": "Ge", "space_group": "Fd-3m", "defect": "Sn on a site of Ge next to an interstitial H", "symbol": "Sn_Ge–H_i(-1)", "charge": -1, "series": ["Core-level shifts of Sn in germanium", "Core-level shifts of the host's atoms around a guest on a site of Ge next to an interstitial H in germanium"], "method": "Every value is calculated by DFT, and not measured, in the plane-wave PAW program VASP 6.6.1. The cell has 216 sites, on the measured lattice (at 298 K, doi:10.1107/S0021889875010965), with one mean-value k-point, a cutoff of 410 eV, a finer grid for the density than usual and the PAW files Ge_GW, H and Sn_d. The Ge that gets a hole has Ge_d_GW instead, whose d shell is in the valence, both with the hole and without, but not in the relaxation or the table of atoms. The start is the lowest state of this charge in an earlier search of many sites, shapes and spins, in r²SCAN and HSE06. Its relaxation is in the meta-GGA r²SCAN, as a closed shell. That state's bonds, charges and core levels are used to choose at most three atoms, within 5.5 Å of the defect. On that structure, r²SCAN, the screened hybrid HSE06 and the GGA PBEsol give each one's binding energy as the difference of two total energies (ΔSCF), without and with a whole core hole. Its electron leaves the cell, the valence electrons relax, and the atoms and the other core electrons are held. The hole has no spin, and there is no spin–orbit coupling. Such an energy holds a constant of the PAW file, so only its shift is given, from a reference in the same supercell. Our own code aligns each cell with the perfect one by its far atoms' core levels, and takes out the potential of a charged defect's images, as Kumagai and Oba's point charges (Phys. Rev. B 89, 195205) in the crystal's calculated static permittivity. Bader charges are from critic2, with the smooth valence density summed in the whole density's basins, so they can differ from all-electron ones. The warm-ups start from neutral atoms' density, which in a charged cell draws a harmless warning from VASP's mixer (BRMIX).", "definitions": "A positive shift is to a higher binding energy. It's that between two peaks of one sample, with one Fermi level, in the limit of few defects. A defect that moves the Fermi level also moves all the peaks together, which isn't counted. A charged defect's own potential is counted, with no screening by free carriers or by a nearby defect of the other sign. The initial-state part is from the Kohn–Sham core level in the ground state, and the screening part is the rest, which is negative where the electrons screen the hole better than at the reference. The final state is the one that an SCF with a closed shell reached, and there are no satellites, widths or intensities. Few atoms lie beside a dilute defect, so a shift doesn't show that its peak could be seen. A small v is a vacancy.", "lab_check": "This method missed its lab check, whose mark was a mean miss of 25%. On 36 shifts of a host's atom with one or two known bonds changed, r²SCAN's mean miss was 0.63 eV, or 56% of the measured shifts' mean size (59% in HSE06 and 52% in PBEsol). Of the 34 that were measured at 0.3 eV or more, it gave 33 the right sign and 1 almost no shift, but it gave the smaller shift of Si–H in silicon the wrong sign. All are lines of O, C, Si, Ge or As, so no metal's line was checked, and none was measured at a lone defect in a bulk crystal. They are of the same bond at a surface, at an interface or in a film, where its strain, screening and charge differ. Our shift was too large in 13 of the 14 where our defect was charged (mostly O–H), and too small in 15 of the 22 where it was neutral. On 6 shifts between two forms of a guest, mostly in heavily doped or implanted samples, r²SCAN's mean miss was 2.55 eV (89%), with every sign right. Most of that miss is from two shifts in SiO₂ between forms of opposite charge, which it made about 2.5 times too large.", "known_error": "In our tests in r²SCAN, a cell about twice as large moved 35 shifts at 16 charged defects by a mean 0.02 eV (1.5% of their mean size) and at most 0.08, and 12 shifts at 6 neutral ones by a mean 0.04 eV (6%) and at most 0.15, at a deep defect in silicon. A cutoff of 600 eV with harder PAW files for the light elements moved 20 shifts by a mean 0.01 eV (0.7%). Like atoms' core levels in the perfect cells differ by up to 0.04 eV, and mostly by under 0.01, so a shift of under 0.1 eV means little. Searching 61 defects again, with three times the random moves, found a lower state at 7 of their 183 stable charges (4%).", "notes": ["H has no core level.", "With one k-point, atoms that should be alike beside a deep defect in silicon can differ in their places and shifts, and the most shifted of them is the one given. This host's narrow gap probably gives it the same error."], "lines": [{"line": "Sn 3d", "atom": "Sn2", "which": "the defect's own Sn", "neighbours_in_r²SCAN": "4 Ge at 2.61 to 2.81 Å", "Bader_charge_in_r²SCAN_e": 0.26, "against": "the line of Sn_Ge(0) in the same crystal", "shift_eV": {"r²SCAN": -0.7, "HSE06": -0.71, "PBEsol": -0.61}, "agreement_between_methods": "The three methods agree on the sign. They span 0.10 eV, or 15% of their mean size.", "parts_in_r²SCAN_eV": {"initial_state": -0.61, "screening": -0.09}, "alignment_and_images_included_in_r²SCAN_eV": -0.14, "reference_sites_in_r²SCAN": [{"neighbours": "4 Ge at 2.58 Å", "Bader_charge_e": 0.32}]}, {"line": "Ge 2p", "atom": "Ge3", "which": "the Ge whose bonds the defect changes most, or one of several such, which is on or near a site of its own, 1.7 Å from the nearest part of the defect", "neighbours_in_r²SCAN": "1 H at 1.66 Å, 3 Ge at 2.43 Å and 1 Sn at 2.81 Å", "Bader_charge_in_r²SCAN_e": 0.23, "against": "the line of Ge in the perfect crystal", "shift_eV": {"r²SCAN": -0.5, "HSE06": -0.5, "PBEsol": -0.45}, "agreement_between_methods": "The three methods agree on the sign. They span 0.05 eV, or 10% of their mean size.", "parts_in_r²SCAN_eV": {"initial_state": -0.53, "screening": 0.03}, "alignment_and_images_included_in_r²SCAN_eV": -0.11, "reference_sites_in_r²SCAN": [{"neighbours": "4 Ge at 2.45 Å", "Bader_charge_e": 0.0}]}], "structure_in_r²SCAN": {"shape": "One H lies between the sites, with 1 Ge at 1.66 Å. One Sn lies 0.31 Å from a 4-fold site of Ge, with 4 Ge at 2.61 to 2.81 Å. Those two atoms are 4.47 Å apart.", "largest_force_eV_per_Å": 0.03, "triplet_above_the_closed_shell_at_this_structure_and_k_point_eV": 0.7, "references": {"Sn_Ge(0)": "One Sn lies on a 4-fold site of Ge, with 4 Ge at 2.58 Å."}, "primitive_cell_Å": ["0.0000 2.8289 -2.8289", "-2.8285 -2.8288 0.0000", "0.0000 2.8289 2.8289"], "supercell_matrix": [[3, 6, 3], [3, 0, 3], [3, 0, -3]], "nearest_image_Å": 17}, "run_times": ["r²SCAN relaxation in VASP, with core levels and a triplet's single point, 2 runs (216 to 217 atoms): 894 to 1,894 s each on 16 vCPUs (AMD EPYC, Intel Xeon).", "r²SCAN relaxation of the perfect cell in VASP, with core levels (216 atoms): 403 s on 16 vCPUs (AMD EPYC).", "r²SCAN single point in VASP, and its Bader charges in critic2, 3 runs (216 to 217 atoms): 765 to 954 s each on 16 vCPUs (AMD EPYC).", "r²SCAN single points without a core hole and with each, in VASP, from a semilocal warm-up, 4 runs (216 to 217 atoms): 1,013 to 1,366 s each on 16 vCPUs (AMD EPYC).", "HSE06 single point without a core hole, in VASP, from a semilocal warm-up, 5 runs (216 to 217 atoms): 1,335 to 2,729 s each on 16 vCPUs (AMD EPYC, Intel Xeon).", "HSE06 single point with a core hole, in VASP, from a semilocal warm-up, 4 runs (216 to 217 atoms): 1,995 to 2,545 s each on 16 vCPUs (AMD EPYC, Intel Xeon).", "PBEsol single points without a core hole and with each, in VASP, from a semilocal warm-up, 4 runs (216 to 217 atoms): 379 to 520 s each on 16 vCPUs (AMD EPYC, Intel Xeon).", "PBEsol single point without a core hole, in VASP, from a semilocal warm-up (216 atoms): 180 s on 16 vCPUs (AMD EPYC)."]}